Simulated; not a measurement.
{"formula": "BiAl(BO3)2", "space_group": "C2", "property": "Pockels effect", "method": {"name": "r²SCAN perturbation theory for χ⁽²⁾, the Raman tensors, the Born charges and the vibrations at Γ, in a clamped cell at 0 K and at low optical frequency", "program": "The DFT code, with our own scripts for combining those by Veithen, Gonze and Ghosez's formula", "known_error": "In our tests on ten bulk crystals with gaps over 1.5 eV in r²SCAN, a main entry was typically 16% from the measured one and 0.6 to 1.3 times it, but three or four times off against films of AlN and GaN, and other entries were rougher."}, "notes": ["r is in Voigt's notation, with x along a, y along b and z normal to both. Symmetry gives the entries that aren't listed, and all change sign in the inverted crystal.", "Each largest value is over all polarisations of the light and directions of the field. The field's sense, which isn't given, is the one that makes r positive, and its parts' signs follow that.", "A field E changes the refractive index n by −n³rE/2.", "The electrons' and the ions' parts are given for the six largest entries only.", "Where a cation has a lone pair, as Pb, Bi and Sn can, r²SCAN can greatly overstate the polar distortion, as it did in PbTiO₃ and Sn₂P₂S₆.", "The tests that give the known error had no compound of Bi.", "The values leave out spin–orbit coupling.", "The remaining notes are on the crystal's structure and ground state.", "With spin–orbit coupling a gap in r²SCAN is usually too narrow, so it needn't be nearer the real one than the gap without."], "values": {"largest_r_pm_per_V": 5.64, "largest_n3r_pm_per_V": 30.2, "largest_n3r_over_the_permittivity_along_the_field_pm_per_V": 4.43, "of_the_largest_r": {"light_polarised": "at θ = 66° from z and φ = 132° from x", "field": "at θ = 60° from z and φ = 148° from x", "electrons_part_pm_per_V": 0.8, "ions_part_pm_per_V": 4.83, "clamped_permittivity_along_the_field": 8.55, "vibrations_that_give_most": [{"frequency_cm-1": 158, "part_pm_per_V": 2.24, "kinetic_energy": "47% on O and 37% on Bi"}, {"frequency_cm-1": 134, "part_pm_per_V": 0.59, "kinetic_energy": "58% on O, 24% on Bi and 14% on Al"}]}, "of_the_largest_n3r_over_the_permittivity": {"light_polarised": "at θ = 60° from z and φ = 146° from x", "field": "at θ = 77° from z and φ = 109° from x", "refractive_index": 1.778, "r_pm_per_V": 4.37, "electrons_part_pm_per_V": 0.66, "ions_part_pm_per_V": 3.71, "clamped_permittivity_along_the_field": 5.53, "vibrations_that_give_most": [{"frequency_cm-1": 158, "part_pm_per_V": 0.85, "kinetic_energy": "47% on O and 37% on Bi"}, {"frequency_cm-1": 517, "part_pm_per_V": 0.83, "kinetic_energy": "79% on O and 10% on Al"}]}, "r_pm_per_V": {"r61": -3.47, "r63": 2.33, "r41": 2.22, "r12": -2.17, "r22": -1.86, "r43": -1.64, "r52": 1.49, "r32": -1.27}, "electrons_parts_pm_per_V": {"r61": 0.18, "r63": 1.09, "r41": 1.18, "r12": 0.22, "r22": 1.02, "r43": 0.02}, "ions_parts_pm_per_V": {"r61": -3.65, "r63": 1.24, "r41": 1.04, "r12": -2.39, "r22": -2.88, "r43": -1.66}, "refractive_indices_for_light_polarised": {"along b": 1.669, "at θ = 31° from z and φ = 0° from x": 1.683, "at θ = 59° from z and φ = 180° from x": 1.816}}, "structure": {"cell": {"a": 7.521, "b": 5.416, "c": 6.883, "beta": 105.89}, "sites": [["Bi", "2a", 0, 0, 0], ["Al", "2b", 0, 0.7325, 0.5], ["B", "4c", 0.2474, 0.5785, 0.2807], ["O", "4c", 0.1011, 0.9245, 0.7102], ["O", "4c", 0.1571, 0.5525, 0.4228], ["O", "4c", 0.2059, 0.7332, 0.1169]], "relaxed_in": "r²SCAN", "starting_structure": "a calculated one, made by putting other elements into a structure from the Materials Project or the Crystallography Open Database and relaxing it with the learned potential PET-OMat"}, "ground_state": {"method": "r²SCAN", "program": "dft", "energy_above_hull_meV_per_atom": 26, "magnetic_order": "none"}, "notes_on_the_results": {"notes": ["The electrons' response keeps r²SCAN's own gap, which is about 4.8 eV on its k-mesh, though a mesh can miss the band edges. The cell is clamped, as above its acoustic resonances, so the part that a piezoelectric strain adds is left out.", "The product n³r is largest for about the same light and field as r.", "The remaining notes are on the crystal's structure and ground state.", "Without spin–orbit coupling, a wide gap in r²SCAN of an oxide of Bi is typically within about 10% of the measured edge of absorption."]}, "run_times": {"this_property": ["r²SCAN DFPT Raman tensors and χ⁽²⁾ with their ground state (10 atoms, 48 k-points, further k-points of its own for the field's response): 14 s on 16 vCPUs (AMD EPYC).", "r²SCAN DFPT Γ-point phonons, permittivity and Born charges with their ground state (10 atoms, 75 k-points, further k-points of its own for the field's response): 13 s on 16 vCPUs (AMD EPYC).", "Together these used 7.2 vCPU-minutes."]}}